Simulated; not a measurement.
{"formula": "Ca2CoZrO6", "space_group": "P2_1/c", "property": "a calculation that gave no result", "of": {"calculation": "the electrons' response", "settings": {"functional": "hse06"}}, "method": {"name": "the electrons' response in HSE06, for the crystal as relaxed in r²SCAN+U (U = 2.3 eV on Co)", "program": "dft"}, "notes": ["The remaining notes are on the crystal's structure and ground state.", "In our tests on oxides, the gap in r²SCAN with a U missed measured ones by 0.5 eV on average, and was about as often too wide as too narrow.", "r²SCAN+U can choose the wrong magnetic order, or give one to a crystal that really has none."], "structure": {"cell": {"a": 5.41, "b": 5.489, "c": 9.36, "beta": 124.81}, "sites": [["Ca", "4e", 0.2377, 0.0439, 0.7483], ["Co", "2a", 0, 0, 0], ["Zr", "2d", 0.5, 0, 0.5], ["O", "4e", 0.1525, 0.2208, 0.4578], ["O", "4e", 0.2355, 0.6984, 0.4574], ["O", "4e", 0.3186, 0.0214, 0.2374]], "relaxed_in": "r²SCAN+U (U = 2.3 eV on Co)", "starting_structure": "a guess, made by putting other elements into a known structure and scaling its cell"}, "ground_state": {"method": "r²SCAN+U", "program": "dft", "energy_above_hull_meV_per_atom": 65, "magnetic_order": "antiferromagnetic"}, "notes_on_the_results": {"notes": ["The electrons did not reach self-consistency."]}, "run_times": {"this_calculation": ["HSE06 single point, with its SCF unconverged, 2 runs (20 atoms, 24 k-points, spin-polarised): 2.3 to 3.5 min each on 16 vCPUs (Intel Xeon)."]}}